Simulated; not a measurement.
{"step": "CH2C(C)C(C)CHO* → CH2C(C)C(C)CO* + H*", "face": "Ru(0001)", "about": "Part of a network of reactions for the thermal atomic layer deposition of Ru on itself. The slab was cut from the crystal at rev-vdW-DF2's lattice (a = 2.711, c = 4.276 Å), and is 6.4 Å thick, with its lowest 50% of atoms held. In rev-vdW-DF2's tests of this slab with Cl, CO and an adatom, a finer k-mesh than the energies' moved an energy of adsorption by up to 0.01 eV (0.5%), a wider cell (where the site was the same) by 0.01 eV (0.6%), and more held layers by 0.07 eV (3.3%), where the percentages are of those energies' mean size.", "method": "Plane-wave PAW DFT in our DFT code. rev-vdW-DF2 made the structures and vibrations, from starts that learned potentials proposed, and r²SCAN+rVV10, optB88-vdW and RPBE are single points on those structures. optB88-vdW is close kin to rev-vdW-DF2, so their agreement shows little, and RPBE has no dispersion, so it binds large fragments too weakly. A star marks what is adsorbed. Each fragment is alone in its cell on a clean face, where a film that grows is crowded and rough. Energies are electronic, with no zero-point energy unless they say so. The slab is Ru64, with its lowest 32 atoms held, in a cell of 1.02 nm² by 25 Å, with a dipole correction. Its k-mesh is 2×2 shifted for structures and 3×3 shifted for energies, which are extrapolated from a Gaussian smearing of 0.2 eV. Each energy had a search for lower electronic states. rev-vdW-DF2's also tested for a magnet, and the other methods have spin only where it found one. Wavenumbers are with the slab held still, so by the reduced mass the stretch of a bond to one of its atoms is too low, by up to about half where that atom is much the lighter. Reactants and products are each at their lowest found, and apart, from runs that aren't among those timed here. Atoms count as bonded within 1.22 times the sum of their covalent radii plus 0.1 Å, and hollows of different stacking aren't told apart.", "search": "The learned potential PET-MAD began 18 scans and 40 guesses with the bonds half made, and refined the lowest, which it also tried at 24 other places. Another learned potential climbed from 32 copies of the lowest tops. DFT tried 2 of the lowest paths, and a lower one may exist. Moves between sites and conformers are taken to be faster than the step. One calculator jumped between all these structures, which is the likely cause of any warning on its trajectory's energy.", "known_errors": ["Against 15 barriers of small molecules on Ru, Rh, Ir and NiAl, derived from measurements (three are those of functionals that match molecular beams, one of them RPBE), the mean absolute error was 0.41 eV (46% of the mean size) in rev-vdW-DF2, 0.50 (55%) in r²SCAN+rVV10, 0.35 (39%) in optB88-vdW and 0.16 (18%) in RPBE. On average rev-vdW-DF2 put the 7 from the gas 0.56 eV (77%) too low, the 5 splittings on the surface 0.29 eV (31%) too low and the 3 recombinations 0.28 eV (22%) too high. In rev-vdW-DF2, 29 differences between them of over 0.2 eV (0.87 on average) were 58% off, and 86% had the right sign. So rev-vdW-DF2 missed our pass mark (0.2 eV and 25%, with differences under 50% off and 85% right in sign). RPBE met it. Trends between faces are barely tested. No measured case had a halogen, a precursor or a large ligand, or was on Mo or a silicide.", "A random 162 steps were searched again on PET-MAD alone, about three times as hard and from another seed. In rev-vdW-DF2 its top was over 0.1 eV lower (about 14% of a typical barrier) in 24, and that much higher in 11. Only 10 of the lower ones were converged saddles that lead to the products, and those were at most 0.5 eV lower.", "As a test of the program alone, VASP made r²SCAN+rVV10 single points on the same structures for 1099 steps of smaller fragments without spin. Its barriers differed from our DFT code's by a mean 0.004 eV (0.6% of their mean size), and by at most 0.03."], "outcome": "The top is a saddle that was converged on DFT's forces, with a negative curvature along its mode. DFT relaxations from its two sides gave the structures before and after it. Those could stop at 0.05 eV/Å, so either may be a shelf and no true minimum.", "top_above_the_reactants_eV": {"rev-vdW-DF2": 0.79, "r²SCAN+rVV10": 0.87, "optB88-vdW": 0.79, "RPBE": 0.58, "range": "0.29 eV, 38% of their mean size (0.08 eV without RPBE)"}, "reaction_energy_eV": {"rev-vdW-DF2": 0.16, "r²SCAN+rVV10": 0.16, "optB88-vdW": 0.19, "RPBE": -0.05, "range": "0.24 eV, 171% of their mean size (0.03 eV without RPBE)", "signs": "differ, but only by RPBE's"}, "rates": {"about": "By transition-state theory, at kT/h over the highest in free energy of the top and the two sides, with no tunnelling, diffusion or count of equivalent paths. Where two fragments meet, a constant is per site, and is to be multiplied by both coverages. The adsorbate's atoms vibrate harmonically on a rigid slab, with imaginary modes and those under 50 cm⁻¹ raised to that, which understates the entropy of what is loosely bound.", "°C": [200, 300, 400], "forward": {"rev-vdW-DF2_zero_point_change_to_the_top_eV": -0.17, "rev-vdW-DF2_prefactor_over_the_top_at_300_°C_per_s": "3.3e+13", "log10_rate_constant_per_s": {"rev-vdW-DF2": [6.9, 8.1, 9.0], "r²SCAN+rVV10": [6.0, 7.4, 8.4], "optB88-vdW": [6.9, 8.1, 9.0], "RPBE": [9.0, 9.9, 10.5], "range": [3.0, 2.5, 2.1], "range_without_RPBE": [0.9, 0.7, 0.6]}}, "backward": {"rev-vdW-DF2_zero_point_change_to_the_top_eV": -0.03, "rev-vdW-DF2_prefactor_over_the_top_at_300_°C_per_s": "8.4e+12", "log10_rate_constant_per_s": {"rev-vdW-DF2": [6.5, 7.7, 8.5], "r²SCAN+rVV10": [5.7, 7.0, 7.9], "optB88-vdW": [6.9, 8.0, 8.8], "RPBE": [6.5, 7.7, 8.5], "range": [1.2, 1.0, 0.9], "range_without_RPBE": [1.2, 1.0, 0.9]}}}, "in_rev-vdW-DF2": {"apart": {"CH2C(C)C(C)CHO*": "C to 3 Ru (×2); C to 1 Ru (×4); O to 1 Ru", "CH2C(C)C(C)CO*": "C to 3 Ru (×2); C to 1 Ru (×4)", "H*": "H to 3 Ru"}, "along_the_path": {"before": {"eV_against_the_top_on_the_structures_mesh": -0.18, "parting_C8–H9_Å": 1.18, "bonded": "C to 3 Ru (×2); C to 1 Ru; C to 2 Ru; H to 1 Ru; O to 1 Ru"}, "top": {"eV_against_the_top_on_the_structures_mesh": 0.0, "parting_C8–H9_Å": 1.56, "bonded": "C to 3 Ru (×3); C to 1 Ru; H to 1 Ru; O to 1 Ru"}, "after": {"eV_against_the_top_on_the_structures_mesh": -0.54, "parting_C8–H9_Å": 2.96, "bonded": "C to 3 Ru (×3); C to 1 Ru; H to 3 Ru; O to 1 Ru"}}, "at_the_top": {"bonds_to_the_slab_Å": {"C1–Ru(s)": [1.98, 1.99, 2.16], "C6–Ru(s)": [2.15], "C7–Ru(s)": [1.99, 2.05, 2.11], "C8–Ru(s)": [2.13, 2.3, 2.52], "H9–Ru(s)": [1.69], "O10–Ru(s)": [2.14]}, "own_bonds_Å": {"C1–C2": 1.46, "C2–C3": 1.34, "C2–C6": 1.51, "C6–C7": 1.45, "C6–C8": 1.49, "C8–O10": 1.29}, "bader_charge_e": -1.44, "bader_charges_e": {"C1": -0.5, "C2": 0.02, "C3": -0.0, "C6": -0.07, "C7": -0.47, "C8": 0.56, "O10": -1.04}, "work_function_eV": {"clean": 5.3, "with_it": 4.96}, "d_band_centre_of_the_bonded_atoms_when_clean_eV": -1.46, "largest_move_of_a_slab_atom_Å": 0.13, "wavenumbers_cm-1": "733i 84 174 208 234 287 318 385 410 467 478 522 538 552 596 649 670 718 795 889 978 1030 1147 1185 1275 1382 1614 1746 3059 3151", "structure_Å": "C1 0.00 0.00 1.28; C2 0.14 0.71 2.55; C3 0.20 0.24 3.80; H4 0.14 -0.83 4.00; H5 0.30 0.92 4.65; C6 0.18 2.14 2.07; C7 1.33 2.61 1.31; C8 -1.14 2.72 1.72; H9 -1.12 4.29 1.77; O10 -2.24 2.17 2.09; Ru(s) -1.44 -0.68 0.08; Ru(s) 1.42 -0.69 0.08; Ru(s) -0.04 1.72 -0.03; Ru(s) 1.35 4.17 0.06; Ru(s) 2.74 1.73 0.12; Ru(s) -2.77 1.75 0.06; Ru(s) -1.35 4.10 0.11"}}, "run_times": ["a search for a fragment's poses with the learned potential PET-MAD (74 atoms): 406 s on 16 vCPUs (AMD EPYC).", "a search for a step's saddles with the learned potential PET-MAD (74 atoms): 536 s on 16 vCPUs (AMD EPYC).", "rev-vdW-DF2 search for a saddle and its ends in our DFT code, with the learned potential PET-MAD choosing the steps (74 atoms): 435 s on 16 vCPUs (AMD EPYC).", "rev-vdW-DF2 relaxation of a slab in our DFT code (64 atoms): 29 s on 16 vCPUs (AMD EPYC).", "rev-vdW-DF2 single point on a slab in our DFT code, with a search for lower electronic states, 3 runs (64 to 74 atoms): 18 to 319 s each on 16 vCPUs (AMD EPYC).", "r²SCAN+rVV10 single point on a slab in our DFT code, with a search for lower electronic states, 2 runs (64 to 74 atoms): 115 to 141 s each on 16 vCPUs (AMD EPYC).", "optB88-vdW single point on a slab in our DFT code, with a search for lower electronic states, 2 runs (64 to 74 atoms): 35 to 48 s each on 16 vCPUs (AMD EPYC).", "RPBE single point on a slab in our DFT code, with a search for lower electronic states, 2 runs (64 to 74 atoms): 31 to 38 s each on 16 vCPUs (AMD EPYC).", "searches for saddles and their ends with a learned potential, and not DFT (74 atoms): 17 s on one shared H100.", "rev-vdW-DF2 force constants of an adsorbate by finite differences in our DFT code, 2 runs (74 atoms): 348 to 409 s each on 16 vCPUs (AMD EPYC)."]}